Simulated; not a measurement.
{"material": "amorphous Y₀.₆Ho₀.₄O₁.₅ on 4H-SiC", "family": "amorphous insulators on GaN and silicon carbide", "design": {"channel": "4H-SiC", "host": "Y", "guest": "Ho", "share": 0.4, "nitrogen": 0}, "what": "one periodic stack of amorphous Y₀.₆Ho₀.₄O₁.₅ and 4H-SiC(0001), with two interfaces", "formula": "Ho15Y23C120H24O69Si120", "method": "Quenched from the melt with the learned potential PET-MAD, and partly relaxed in r²SCAN (our DFT code) with the channel's inner planes held. The barriers use this stack's line-up, HSE06 edges for the channel, and dielectric-dependent PBE0 edges for the vibrating glass. The channel is two mirrored halves, whose backs are capped with hydrogen and face each other across a gap.", "check_against_measurements": {"summary": "Barriers for holes were compared with 18 photoemission values from three groups, mostly of simple oxides on GaN. A change of insulator within one group's values was 0.63 eV off, against 1.03 eV for predicting no change, but among the metal oxides alone it was hardly better than predicting no change. Barriers for electrons failed the same check (1.6 eV off, no better than no change), and oxynitrides, the interface's own dipole and the other properties are unchecked.", "properties": {"barrier for holes": {"bar": "missed, with an error in a change of 0.63 eV, where 0.5 was allowed and predicting no change gives 1.03", "least_change_taken_as_resolved": "0.65 eV"}}, "failed": {"barrier for electrons": "an error in a change of 1.63 eV, against a bar of 0.50 and 1.60 for predicting no change"}}, "known_limit": "Against 12 measured cases on GaN and SiC, ten of this method's conduction edges were within about 0.8 eV, as often high as low. MgO's was about 3 eV too low, and that of an oxide of Al and Ti 1.5 eV too high. So a change in the barrier for electrons between insulators was no better than predicting none. Where our DFT code holds a lanthanide's 4f shell in the core, it uses pslibrary's PAW files with an added f projector. That projector was set by agreement with VASP, so a repeat in VASP isn't wholly independent.", "caveats": ["The learned potential treated Ho as Y. DFT has Ho with its 4f shell in the core, so the edges leave out any 4f levels.", "By our own rule, a cell is partly crystallised if its cations' strongest Bragg peak is over half a perfect crystal's. Glassy ones have 0.15 to 0.4 of it, and some lie between.", "The hybrid's gaps of these glasses can miss those of real films by about 2 eV either way. Silica's is 9.9 eV against a measured 8.9 (Afanas'ev and Stesmans, 2000), and MgO's barriers on GaN are 2.3 eV for holes and 0.1 for electrons, against a measured 1.2 and 2.8 (Supardan and colleagues, 2019)."], "quench_ps": 13.8, "partly_crystallised": false, "strongest_bragg_peak_of_the_cations": 0.433, "barriers_ev": {"electrons": 0.718, "holes": 1.746}, "r2scan_gap_at_one_k_point_ev": 1.894, "largest_force_left_ev_angstrom": 0.101, "structure_from_learned_potential": {"lattice_angstrom": [[9.228, 5.328, 0.0], [-9.228, 5.328, 0.0], [0.0, 0.0, 45.374]], "sites_fractional": [["Si", 0.0013, 0.504, 0.6063], ["Si", 0.1717, 0.8433, 0.6054], ["Si", 0.0004, 0.0027, 0.6004], ["Si", 0.1647, 0.3346, 0.6043], ["Si", 0.3349, 0.6664, 0.6058], ["Si", 0.3312, 0.1731, 0.6044], ["Si", 0.5031, 0.5051, 0.6062], ["Si", 0.6685, 0.8357, 0.6038], ["Si", 0.4996, 0.0051, 0.6031], ["Si", 0.6629, 0.3338, 0.6053], ["Si", 0.8355, 0.6683, 0.6052], ["Si", 0.8326, 0.1708, 0.6037], ["C", 0.1685, 0.671, 0.5918], ["C", 0.3341, 0.0065, 0.5897], ["C", 0.1653, 0.17, 0.5891], ["C", 0.3342, 0.5008, 0.5909], ["C", 0.5, 0.8349, 0.5907], ["C", 0.5, 0.3381, 0.5907], ["C", 0.6686, 0.6693, 0.5905], ["C", 0.833, 0.0036, 0.5897], ["C", 0.6671, 0.1701, 0.5896], ["C", 0.8336, 0.5006, 0.5912], ["C", 0.0016, 0.8355, 0.5904], ["C", 0.9998, 0.3373, 0.5905], ["Si", 0.1669, 0.6673, 0.5495], ["Si", 0.3334, 0.0011, 0.5486], ["Si", 0.1666, 0.1673, 0.5479], ["Si", 0.3337, 0.5002, 0.5492], ["Si", 0.4994, 0.8329, 0.5489], ["Si", 0.5003, 0.3345, 0.5491], ["Si", 0.6665, 0.6663, 0.549], ["Si", 0.8332, 0.0005, 0.548], ["Si", 0.6668, 0.1677, 0.5485], ["Si", 0.8333, 0.4997, 0.5493], ["Si", 0.0004, 0.8333, 0.5485], ["Si", 0.9999, 0.3346, 0.5489], ["C", 0.1667, 0.5, 0.5347], ["C", 0.3333, 0.8333, 0.5347], ["C", 0.1667, 1.0, 0.5347], ["C", 0.3333, 0.3333, 0.5347], ["C", 0.5, 0.6667, 0.5347], ["C", 0.5, 0.1667, 0.5347], ["C", 0.6667, 0.5, 0.5347], ["C", 0.8333, 0.8333, 0.5347], ["C", 0.6667, 1.0, 0.5347], ["C", 0.8333, 0.3333, 0.5347], ["C", 0.0, 0.6667, 0.5347], ["C", 0.0, 0.1667, 0.5347], ["Si", 0.1667, 0.5, 0.493], ["Si", 0.3333, 0.8333, 0.493], ["Si", 0.1667, 1.0, 0.493], ["Si", 0.3333, 0.3333, 0.493], ["Si", 0.5, 0.6667, 0.493], ["Si", 0.5, 0.1667, 0.493], ["Si", 0.6667, 0.5, 0.493], ["Si", 0.8333, 0.8333, 0.493], ["Si", 0.6667, 1.0, 0.493], ["Si", 0.8333, 0.3333, 0.493], ["Si", 0.0, 0.6667, 0.493], ["Si", 0.0, 0.1667, 0.493], ["C", 0.1667, 0.6667, 0.4791], ["C", 0.3333, 0.0, 0.4791], ["C", 0.1667, 0.1667, 0.4791], ["C", 0.3333, 0.5, 0.4791], ["C", 0.5, 0.8333, 0.4791], ["C", 0.5, 0.3333, 0.4791], ["C", 0.6667, 0.6667, 0.4791], ["C", 0.8333, 0.0, 0.4791], ["C", 0.6667, 0.1667, 0.4791], ["C", 0.8333, 0.5, 0.4791], ["C", 0.0, 0.8333, 0.4791], ["C", 0.0, 0.3333, 0.4791], ["Si", 0.1667, 0.6667, 0.4375], ["Si", 0.3333, 0.0, 0.4375], ["Si", 0.1667, 0.1667, 0.4375], ["Si", 0.3333, 0.5, 0.4375], ["Si", 0.5, 0.8333, 0.4375], ["Si", 0.5, 0.3333, 0.4375], ["Si", 0.6667, 0.6667, 0.4375], ["Si", 0.8333, 0.0, 0.4375], ["Si", 0.6667, 0.1667, 0.4375], ["Si", 0.8333, 0.5, 0.4375], ["Si", 0.0, 0.8333, 0.4375], ["Si", 0.0, 0.3333, 0.4375], ["C", 1.0, 0.5, 0.4237], ["C", 0.1667, 0.8333, 0.4237], ["C", 0.0, 0.0, 0.4237], ["C", 0.1667, 0.3333, 0.4237], ["C", 0.3333, 0.6667, 0.4237], ["C", 0.3333, 0.1667, 0.4237], ["C", 0.5, 0.5, 0.4237], ["C", 0.6667, 0.8333, 0.4237], ["C", 0.5, 1.0, 0.4237], ["C", 0.6667, 0.3333, 0.4237], ["C", 0.8333, 0.6667, 0.4237], ["C", 0.8333, 0.1667, 0.4237], ["Si", 1.0, 0.5, 0.382], ["Si", 0.1667, 0.8333, 0.382], ["Si", 0.0, 0.0, 0.382], ["Si", 0.1667, 0.3333, 0.382], ["Si", 0.3333, 0.6667, 0.382], ["Si", 0.3333, 0.1667, 0.382], ["Si", 0.5, 0.5, 0.382], ["Si", 0.6667, 0.8333, 0.382], ["Si", 0.5, 1.0, 0.382], ["Si", 0.6667, 0.3333, 0.382], ["Si", 0.8333, 0.6667, 0.382], ["Si", 0.8333, 0.1667, 0.382], ["C", 0.1667, 0.6667, 0.3681], ["C", 0.3333, 0.0, 0.3681], ["C", 0.1667, 0.1667, 0.3681], ["C", 0.3333, 0.5, 0.3681], ["C", 0.5, 0.8333, 0.3681], ["C", 0.5, 0.3333, 0.3681], ["C", 0.6667, 0.6667, 0.3681], ["C", 0.8333, 0.0, 0.3681], ["C", 0.6667, 0.1667, 0.3681], ["C", 0.8333, 0.5, 0.3681], ["C", 0.0, 0.8333, 0.3681], ["C", 0.0, 0.3333, 0.3681], ["H", 0.1667, 0.6667, 0.3445], ["H", 0.3333, 0.0, 0.3445], ["H", 0.1667, 0.1667, 0.3445], ["H", 0.3333, 0.5, 0.3445], ["H", 0.5, 0.8333, 0.3445], ["H", 0.5, 0.3333, 0.3445], ["H", 0.6667, 0.6667, 0.3445], ["H", 0.8333, 0.0, 0.3445], ["H", 0.6667, 0.1667, 0.3445], ["H", 0.8333, 0.5, 0.3445], ["H", 0.0, 0.8333, 0.3445], ["H", 0.0, 0.3333, 0.3445], ["Si", 0.9964, 0.4983, 0.9993], ["Si", 0.1673, 0.834, 0.0001], ["Si", 0.9996, 0.9998, 0.0007], ["Si", 0.1591, 0.3297, 0.9991], ["Si", 0.3284, 0.6641, 0.9983], ["Si", 0.33, 0.1657, 0.0], ["Si", 0.4947, 0.498, 0.9973], ["Si", 0.6647, 0.8322, 0.0029], ["Si", 0.4973, 0.0003, 0.0015], ["Si", 0.663, 0.3296, 0.9989], ["Si", 0.8324, 0.6677, 0.9986], ["Si", 0.8307, 0.1629, 0.9994], ["C", 0.1645, 0.6654, 0.0136], ["C", 0.3312, 0.9998, 0.0148], ["C", 0.1639, 0.1668, 0.0143], ["C", 0.3292, 0.4982, 0.0125], ["C", 0.4959, 0.8302, 0.0136], ["C", 0.4986, 0.3341, 0.013], ["C", 0.6636, 0.6637, 0.0129], ["C", 0.8316, 0.9982, 0.0144], ["C", 0.6661, 0.1659, 0.014], ["C", 0.8296, 0.4995, 0.0129], ["C", 0.9986, 0.8319, 0.0137], ["C", 0.9948, 0.3311, 0.0138], ["Si", 0.1663, 0.6662, 0.0551], ["Si", 0.3328, 0.0002, 0.0558], ["Si", 0.1665, 0.1671, 0.0555], ["Si", 0.3325, 0.4994, 0.0546], ["Si", 0.4991, 0.8323, 0.0557], ["Si", 0.4999, 0.3338, 0.0548], ["Si", 0.6661, 0.6657, 0.0552], ["Si", 0.8331, 0.9999, 0.0559], ["Si", 0.667, 0.1673, 0.0554], ["Si", 0.8327, 0.4999, 0.0548], ["Si", 0.9999, 0.8328, 0.0553], ["Si", 0.9991, 0.3331, 0.0552], ["C", 0.1667, 0.5, 0.0692], ["C", 0.3333, 0.8333, 0.0692], ["C", 0.1667, 1.0, 0.0692], ["C", 0.3333, 0.3333, 0.0692], ["C", 0.5, 0.6667, 0.0692], ["C", 0.5, 0.1667, 0.0692], ["C", 0.6667, 0.5, 0.0692], ["C", 0.8333, 0.8333, 0.0692], ["C", 0.6667, 1.0, 0.0692], ["C", 0.8333, 0.3333, 0.0692], ["C", 0.0, 0.6667, 0.0692], ["C", 0.0, 0.1667, 0.0692], ["Si", 0.1667, 0.5, 0.111], ["Si", 0.3333, 0.8333, 0.111], ["Si", 0.1667, 1.0, 0.111], ["Si", 0.3333, 0.3333, 0.111], ["Si", 0.5, 0.6667, 0.111], ["Si", 0.5, 0.1667, 0.111], ["Si", 0.6667, 0.5, 0.111], ["Si", 0.8333, 0.8333, 0.111], ["Si", 0.6667, 1.0, 0.111], ["Si", 0.8333, 0.3333, 0.111], ["Si", 0.0, 0.6667, 0.111], ["Si", 0.0, 0.1667, 0.111], ["C", 0.1667, 0.6667, 0.1249], ["C", 0.3333, 0.0, 0.1249], ["C", 0.1667, 0.1667, 0.1249], ["C", 0.3333, 0.5, 0.1249], ["C", 0.5, 0.8333, 0.1249], ["C", 0.5, 0.3333, 0.1249], ["C", 0.6667, 0.6667, 0.1249], ["C", 0.8333, 0.0, 0.1249], ["C", 0.6667, 0.1667, 0.1249], ["C", 0.8333, 0.5, 0.1249], ["C", 0.0, 0.8333, 0.1249], ["C", 0.0, 0.3333, 0.1249], ["Si", 0.1667, 0.6667, 0.1665], ["Si", 0.3333, 0.0, 0.1665], ["Si", 0.1667, 0.1667, 0.1665], ["Si", 0.3333, 0.5, 0.1665], ["Si", 0.5, 0.8333, 0.1665], ["Si", 0.5, 0.3333, 0.1665], ["Si", 0.6667, 0.6667, 0.1665], ["Si", 0.8333, 0.0, 0.1665], ["Si", 0.6667, 0.1667, 0.1665], ["Si", 0.8333, 0.5, 0.1665], ["Si", 0.0, 0.8333, 0.1665], ["Si", 0.0, 0.3333, 0.1665], ["C", 1.0, 0.5, 0.1802], ["C", 0.1667, 0.8333, 0.1802], ["C", 0.0, 0.0, 0.1802], ["C", 0.1667, 0.3333, 0.1802], ["C", 0.3333, 0.6667, 0.1802], ["C", 0.3333, 0.1667, 0.1802], ["C", 0.5, 0.5, 0.1802], ["C", 0.6667, 0.8333, 0.1802], ["C", 0.5, 1.0, 0.1802], ["C", 0.6667, 0.3333, 0.1802], ["C", 0.8333, 0.6667, 0.1802], ["C", 0.8333, 0.1667, 0.1802], ["Si", 1.0, 0.5, 0.222], ["Si", 0.1667, 0.8333, 0.222], ["Si", 0.0, 0.0, 0.222], ["Si", 0.1667, 0.3333, 0.222], ["Si", 0.3333, 0.6667, 0.222], ["Si", 0.3333, 0.1667, 0.222], ["Si", 0.5, 0.5, 0.222], ["Si", 0.6667, 0.8333, 0.222], ["Si", 0.5, 1.0, 0.222], ["Si", 0.6667, 0.3333, 0.222], ["Si", 0.8333, 0.6667, 0.222], ["Si", 0.8333, 0.1667, 0.222], ["C", 0.1667, 0.6667, 0.2359], ["C", 0.3333, 0.0, 0.2359], ["C", 0.1667, 0.1667, 0.2359], ["C", 0.3333, 0.5, 0.2359], ["C", 0.5, 0.8333, 0.2359], ["C", 0.5, 0.3333, 0.2359], ["C", 0.6667, 0.6667, 0.2359], ["C", 0.8333, 0.0, 0.2359], ["C", 0.6667, 0.1667, 0.2359], ["C", 0.8333, 0.5, 0.2359], ["C", 0.0, 0.8333, 0.2359], ["C", 0.0, 0.3333, 0.2359], ["H", 0.1667, 0.6667, 0.2594], ["H", 0.3333, 0.0, 0.2594], ["H", 0.1667, 0.1667, 0.2594], ["H", 0.3333, 0.5, 0.2594], ["H", 0.5, 0.8333, 0.2594], ["H", 0.5, 0.3333, 0.2594], ["H", 0.6667, 0.6667, 0.2594], ["H", 0.8333, 0.0, 0.2594], ["H", 0.6667, 0.1667, 0.2594], ["H", 0.8333, 0.5, 0.2594], ["H", 0.0, 0.8333, 0.2594], ["H", 0.0, 0.3333, 0.2594], ["O", 0.0834, 0.9117, 0.8169], ["O", 0.1762, 0.8415, 0.9642], ["O", 0.6234, 0.4927, 0.9114], ["O", 0.3247, 0.1652, 0.9649], ["Ho", 0.1935, 0.7069, 0.67], ["Ho", 0.4604, 0.1254, 0.861], ["O", 0.4553, 0.8088, 0.819], ["Ho", 0.0862, 0.4203, 0.8081], ["Y", 0.8388, 0.876, 0.8646], ["O", 0.5919, 0.7941, 0.7009], ["O", 0.8716, 0.682, 0.8549], ["Y", 0.62, 0.9632, 0.6709], ["O", 0.0653, 0.4423, 0.8571], ["O", 0.131, 0.2358, 0.8208], ["O", 0.83, 0.5097, 0.7724], ["O", 0.8298, 0.168, 0.6399], ["O", 0.5132, 0.3304, 0.7669], ["O", 0.0175, 0.6711, 0.9109], ["Y", 0.089, 0.6639, 0.8659], ["O", 0.6527, 0.3223, 0.6411], ["Y", 0.6477, 0.4435, 0.7291], ["O", 0.4942, 0.5048, 0.9614], ["O", 0.2586, 0.0644, 0.7089], ["Y", 0.8167, 0.3433, 0.671], ["O", 0.6263, 0.0449, 0.8553], ["O", 0.2211, 0.171, 0.7656], ["O", 0.6808, 0.846, 0.6396], ["O", 0.2913, 0.865, 0.7589], ["O", 0.3944, 0.3015, 0.8587], ["Y", 0.6573, 0.1311, 0.9327], ["O", 0.8039, 0.1453, 0.6952], ["Ho", 0.3452, 0.857, 0.9321], ["O", 0.4466, 0.4551, 0.712], ["O", 0.9947, 0.4989, 0.9635], ["Ho", 0.6217, 0.7034, 0.9269], ["O", 0.0038, 0.504, 0.6428], ["O", 0.6288, 0.1382, 0.767], ["O", 0.7681, 0.6644, 0.7153], ["O", 0.1405, 0.3238, 0.9635], ["O", 0.8569, 0.4229, 0.7162], ["Y", 0.9927, 0.1389, 0.6698], ["Y", 0.2502, 0.3703, 0.7407], ["Y", 0.8299, 0.2245, 0.7404], ["O", 0.1462, 0.0746, 0.9068], ["O", 0.8419, 0.6715, 0.6405], ["Y", 0.3222, 0.4677, 0.6738], ["O", 0.8356, 0.8603, 0.9142], ["O", 0.848, 0.0527, 0.7632], ["O", 0.8271, 0.1431, 0.9636], ["O", 0.8429, 0.2507, 0.812], ["O", 0.1828, 0.8602, 0.6409], ["O", 0.4051, 0.9036, 0.692], ["Ho", 0.0167, 0.0394, 0.7903], ["O", 0.9012, 0.9307, 0.6918], ["O", 0.3178, 0.183, 0.6393], ["Y", 0.6745, 0.3237, 0.7995], ["O", 0.9412, 0.8394, 0.7617], ["Y", 0.8207, 0.4946, 0.9324], ["Ho", 0.1652, 0.2402, 0.869], ["O", 0.7793, 0.875, 0.8164], ["Y", 0.404, 0.1055, 0.6723], ["Ho", 0.0281, 0.8637, 0.9322], ["O", 0.5115, 0.5212, 0.6423], ["Ho", 0.4731, 0.8191, 0.8688], ["Y", 0.1553, 0.4999, 0.9302], ["Ho", 0.4094, 0.7806, 0.7297], ["Y", 0.8955, 0.6977, 0.8046], ["O", 0.0822, 0.6422, 0.8112], ["O", 0.6802, 0.3321, 0.8512], ["Ho", 0.7061, 0.6959, 0.6714], ["O", 0.5666, 0.2309, 0.7064], ["O", 0.0511, 0.3932, 0.7587], ["Ho", 0.0278, 0.5789, 0.744], ["O", 0.8526, 0.3163, 0.9115], ["O", 0.5008, 0.0138, 0.6386], ["O", 0.3227, 0.6693, 0.9619], ["O", 0.5714, 0.7967, 0.7639], ["O", 0.9981, 0.0011, 0.9652], ["O", 0.4659, 0.1228, 0.9104], ["O", 0.4273, 0.1231, 0.8114], ["Y", 0.5289, 0.6667, 0.8023], ["O", 0.9298, 0.1126, 0.8783], ["Y", 0.3612, 0.2981, 0.8051], ["Y", 0.8374, 0.2538, 0.8629], ["Y", 0.756, 0.8477, 0.7359], ["Ho", 0.9954, 0.1419, 0.93], ["Y", 0.6323, 0.505, 0.8625], ["O", 0.3233, 0.4822, 0.789], ["Y", 0.6762, 0.0101, 0.8009], ["O", 0.6139, 0.5196, 0.8138], ["O", 0.1563, 0.3246, 0.6399], ["O", 0.251, 0.5853, 0.7089], ["Y", 0.3941, 0.2891, 0.9269], ["O", 0.2947, 0.8799, 0.8589], ["O", 0.3348, 0.6554, 0.6419], ["Ho", 0.4043, 0.1105, 0.7466], ["O", 0.605, 0.7071, 0.8725], ["O", 0.0713, 0.7135, 0.7062], ["O", 0.8337, 0.6746, 0.9623], ["O", 0.2187, 0.3548, 0.91], ["Ho", 0.2714, 0.8743, 0.8079], ["O", 0.2773, 0.6792, 0.899], ["O", 0.1362, 0.2866, 0.7], ["Y", 0.0505, 0.8898, 0.7173], ["O", 0.664, 0.3184, 0.9628], ["O", 0.4958, 0.9975, 0.9662], ["O", 0.5612, 0.8912, 0.9166]]}, "structure_after_r2scan": {"lattice_angstrom": [[9.228, 5.328, 0.0], [-9.228, 5.328, 0.0], [0.0, 0.0, 45.374]], "sites_fractional": [["Si", 0.001, 0.5024, 0.6063], ["Si", 0.1743, 0.8413, 0.6057], ["Si", 0.0014, 0.0001, 0.5952], ["Si", 0.1639, 0.3334, 0.6045], ["Si", 0.3354, 0.6648, 0.6059], ["Si", 0.3329, 0.1709, 0.6043], ["Si", 0.503, 0.5031, 0.6062], ["Si", 0.6686, 0.8331, 0.6039], ["Si", 0.5014, 0.0035, 0.6033], ["Si", 0.6642, 0.3332, 0.605], ["Si", 0.8351, 0.6662, 0.6049], ["Si", 0.8335, 0.1708, 0.6037], ["C", 0.1688, 0.6695, 0.592], ["C", 0.3353, 0.0048, 0.5899], ["C", 0.1664, 0.169, 0.5893], ["C", 0.3339, 0.4989, 0.5912], ["C", 0.501, 0.8335, 0.591], ["C", 0.5003, 0.3365, 0.5908], ["C", 0.6689, 0.6678, 0.5905], ["C", 0.834, 0.0022, 0.59], ["C", 0.6679, 0.1688, 0.5897], ["C", 0.8342, 0.4999, 0.5911], ["C", 0.0031, 0.8335, 0.5904], ["C", 0.0003, 0.3364, 0.5906], ["Si", 0.1673, 0.667, 0.5497], ["Si", 0.334, 0.0008, 0.5487], ["Si", 0.1674, 0.1678, 0.5474], ["Si", 0.3335, 0.5, 0.5493], ["Si", 0.4993, 0.8323, 0.5491], ["Si", 0.5005, 0.3341, 0.5492], ["Si", 0.666, 0.6656, 0.549], ["Si", 0.8327, 0.0004, 0.5475], ["Si", 0.667, 0.1678, 0.5486], ["Si", 0.8331, 0.4993, 0.5493], ["Si", 0.0007, 0.8323, 0.5479], ["Si", 1.0, 0.3349, 0.549], ["C", 0.1667, 0.5, 0.5347], ["C", 0.3333, 0.8333, 0.5347], ["C", 0.1667, 1.0, 0.5347], ["C", 0.3333, 0.3333, 0.5347], ["C", 0.5, 0.6667, 0.5347], ["C", 0.5, 0.1667, 0.5347], ["C", 0.6667, 0.5, 0.5347], ["C", 0.8333, 0.8333, 0.5347], ["C", 0.6667, 1.0, 0.5347], ["C", 0.8333, 0.3333, 0.5347], ["C", 0.0, 0.6667, 0.5347], ["C", 0.0, 0.1667, 0.5347], ["Si", 0.1667, 0.5, 0.493], ["Si", 0.3333, 0.8333, 0.493], ["Si", 0.1667, 1.0, 0.493], ["Si", 0.3333, 0.3333, 0.493], ["Si", 0.5, 0.6667, 0.493], ["Si", 0.5, 0.1667, 0.493], ["Si", 0.6667, 0.5, 0.493], ["Si", 0.8333, 0.8333, 0.493], ["Si", 0.6667, 1.0, 0.493], ["Si", 0.8333, 0.3333, 0.493], ["Si", 0.0, 0.6667, 0.493], ["Si", 0.0, 0.1667, 0.493], ["C", 0.1667, 0.6667, 0.4791], ["C", 0.3333, 0.0, 0.4791], ["C", 0.1667, 0.1667, 0.4791], ["C", 0.3333, 0.5, 0.4791], ["C", 0.5, 0.8333, 0.4791], ["C", 0.5, 0.3333, 0.4791], ["C", 0.6667, 0.6667, 0.4791], ["C", 0.8333, 0.0, 0.4791], ["C", 0.6667, 0.1667, 0.4791], ["C", 0.8333, 0.5, 0.4791], ["C", 0.0, 0.8333, 0.4791], ["C", 0.0, 0.3333, 0.4791], ["Si", 0.1667, 0.6667, 0.4375], ["Si", 0.3333, 0.0, 0.4375], ["Si", 0.1667, 0.1667, 0.4375], ["Si", 0.3333, 0.5, 0.4375], ["Si", 0.5, 0.8333, 0.4375], ["Si", 0.5, 0.3333, 0.4375], ["Si", 0.6667, 0.6667, 0.4375], ["Si", 0.8333, 0.0, 0.4375], ["Si", 0.6667, 0.1667, 0.4375], ["Si", 0.8333, 0.5, 0.4375], ["Si", 0.0, 0.8333, 0.4375], ["Si", 0.0, 0.3333, 0.4375], ["C", 1.0, 0.5, 0.4237], ["C", 0.1667, 0.8333, 0.4237], ["C", 0.0, 0.0, 0.4237], ["C", 0.1667, 0.3333, 0.4237], ["C", 0.3333, 0.6667, 0.4237], ["C", 0.3333, 0.1667, 0.4237], ["C", 0.5, 0.5, 0.4237], ["C", 0.6667, 0.8333, 0.4237], ["C", 0.5, 1.0, 0.4237], ["C", 0.6667, 0.3333, 0.4237], ["C", 0.8333, 0.6667, 0.4237], ["C", 0.8333, 0.1667, 0.4237], ["Si", 1.0, 0.5, 0.382], ["Si", 0.1667, 0.8333, 0.382], ["Si", 0.0, 0.0, 0.382], ["Si", 0.1667, 0.3333, 0.382], ["Si", 0.3333, 0.6667, 0.382], ["Si", 0.3333, 0.1667, 0.382], ["Si", 0.5, 0.5, 0.382], ["Si", 0.6667, 0.8333, 0.382], ["Si", 0.5, 1.0, 0.382], ["Si", 0.6667, 0.3333, 0.382], ["Si", 0.8333, 0.6667, 0.382], ["Si", 0.8333, 0.1667, 0.382], ["C", 0.1667, 0.6667, 0.3681], ["C", 0.3333, 0.0, 0.3681], ["C", 0.1667, 0.1667, 0.3681], ["C", 0.3333, 0.5, 0.3681], ["C", 0.5, 0.8333, 0.3681], ["C", 0.5, 0.3333, 0.3681], ["C", 0.6667, 0.6667, 0.3681], ["C", 0.8333, 0.0, 0.3681], ["C", 0.6667, 0.1667, 0.3681], ["C", 0.8333, 0.5, 0.3681], ["C", 0.0, 0.8333, 0.3681], ["C", 0.0, 0.3333, 0.3681], ["H", 0.1667, 0.6667, 0.3445], ["H", 0.3333, 0.0, 0.3445], ["H", 0.1667, 0.1667, 0.3445], ["H", 0.3333, 0.5, 0.3445], ["H", 0.5, 0.8333, 0.3445], ["H", 0.5, 0.3333, 0.3445], ["H", 0.6667, 0.6667, 0.3445], ["H", 0.8333, 0.0, 0.3445], ["H", 0.6667, 0.1667, 0.3445], ["H", 0.8333, 0.5, 0.3445], ["H", 0.0, 0.8333, 0.3445], ["H", 0.0, 0.3333, 0.3445], ["Si", 0.9973, 0.4967, 0.9992], ["Si", 0.1691, 0.8332, 0.9997], ["Si", 0.0011, 0.9972, 0.0006], ["Si", 0.1604, 0.3283, 0.9996], ["Si", 0.3282, 0.6618, 0.9987], ["Si", 0.3314, 0.1658, 0.9996], ["Si", 0.4959, 0.4988, 0.9969], ["Si", 0.6659, 0.8321, 0.008], ["Si", 0.4985, 0.9999, 0.0011], ["Si", 0.6638, 0.3275, 0.9984], ["Si", 0.8351, 0.6656, 0.9985], ["Si", 0.832, 0.1625, 0.9991], ["C", 0.1651, 0.6644, 0.0134], ["C", 0.3328, 0.9997, 0.0143], ["C", 0.1646, 0.1649, 0.0141], ["C", 0.3304, 0.4972, 0.0125], ["C", 0.4965, 0.8294, 0.0137], ["C", 0.5001, 0.3343, 0.0124], ["C", 0.6659, 0.664, 0.0126], ["C", 0.8338, 0.9984, 0.0144], ["C", 0.6669, 0.1643, 0.0137], ["C", 0.8303, 0.4974, 0.0127], ["C", 0.0001, 0.8306, 0.0135], ["C", 0.9958, 0.33, 0.0138], ["Si", 0.166, 0.6656, 0.055], ["Si", 0.3331, 0.0004, 0.0554], ["Si", 0.1667, 0.1665, 0.0553], ["Si", 0.3322, 0.4988, 0.0546], ["Si", 0.4984, 0.8322, 0.0562], ["Si", 0.4998, 0.3336, 0.0544], ["Si", 0.6665, 0.6653, 0.0557], ["Si", 0.8342, 0.0007, 0.0564], ["Si", 0.6671, 0.1673, 0.0552], ["Si", 0.833, 0.4994, 0.0547], ["Si", 0.0006, 0.8325, 0.0551], ["Si", 0.9988, 0.3329, 0.0551], ["C", 0.1667, 0.5, 0.0692], ["C", 0.3333, 0.8333, 0.0692], ["C", 0.1667, 1.0, 0.0692], ["C", 0.3333, 0.3333, 0.0692], ["C", 0.5, 0.6667, 0.0692], ["C", 0.5, 0.1667, 0.0692], ["C", 0.6667, 0.5, 0.0692], ["C", 0.8333, 0.8333, 0.0692], ["C", 0.6667, 1.0, 0.0692], ["C", 0.8333, 0.3333, 0.0692], ["C", 0.0, 0.6667, 0.0692], ["C", 0.0, 0.1667, 0.0692], ["Si", 0.1667, 0.5, 0.111], ["Si", 0.3333, 0.8333, 0.111], ["Si", 0.1667, 1.0, 0.111], ["Si", 0.3333, 0.3333, 0.111], ["Si", 0.5, 0.6667, 0.111], ["Si", 0.5, 0.1667, 0.111], ["Si", 0.6667, 0.5, 0.111], ["Si", 0.8333, 0.8333, 0.111], ["Si", 0.6667, 1.0, 0.111], ["Si", 0.8333, 0.3333, 0.111], ["Si", 0.0, 0.6667, 0.111], ["Si", 0.0, 0.1667, 0.111], ["C", 0.1667, 0.6667, 0.1249], ["C", 0.3333, 0.0, 0.1249], ["C", 0.1667, 0.1667, 0.1249], ["C", 0.3333, 0.5, 0.1249], ["C", 0.5, 0.8333, 0.1249], ["C", 0.5, 0.3333, 0.1249], ["C", 0.6667, 0.6667, 0.1249], ["C", 0.8333, 0.0, 0.1249], ["C", 0.6667, 0.1667, 0.1249], ["C", 0.8333, 0.5, 0.1249], ["C", 0.0, 0.8333, 0.1249], ["C", 0.0, 0.3333, 0.1249], ["Si", 0.1667, 0.6667, 0.1665], ["Si", 0.3333, 0.0, 0.1665], ["Si", 0.1667, 0.1667, 0.1665], ["Si", 0.3333, 0.5, 0.1665], ["Si", 0.5, 0.8333, 0.1665], ["Si", 0.5, 0.3333, 0.1665], ["Si", 0.6667, 0.6667, 0.1665], ["Si", 0.8333, 0.0, 0.1665], ["Si", 0.6667, 0.1667, 0.1665], ["Si", 0.8333, 0.5, 0.1665], ["Si", 0.0, 0.8333, 0.1665], ["Si", 0.0, 0.3333, 0.1665], ["C", 1.0, 0.5, 0.1802], ["C", 0.1667, 0.8333, 0.1802], ["C", 0.0, 0.0, 0.1802], ["C", 0.1667, 0.3333, 0.1802], ["C", 0.3333, 0.6667, 0.1802], ["C", 0.3333, 0.1667, 0.1802], ["C", 0.5, 0.5, 0.1802], ["C", 0.6667, 0.8333, 0.1802], ["C", 0.5, 1.0, 0.1802], ["C", 0.6667, 0.3333, 0.1802], ["C", 0.8333, 0.6667, 0.1802], ["C", 0.8333, 0.1667, 0.1802], ["Si", 1.0, 0.5, 0.222], ["Si", 0.1667, 0.8333, 0.222], ["Si", 0.0, 0.0, 0.222], ["Si", 0.1667, 0.3333, 0.222], ["Si", 0.3333, 0.6667, 0.222], ["Si", 0.3333, 0.1667, 0.222], ["Si", 0.5, 0.5, 0.222], ["Si", 0.6667, 0.8333, 0.222], ["Si", 0.5, 1.0, 0.222], ["Si", 0.6667, 0.3333, 0.222], ["Si", 0.8333, 0.6667, 0.222], ["Si", 0.8333, 0.1667, 0.222], ["C", 0.1667, 0.6667, 0.2359], ["C", 0.3333, 0.0, 0.2359], ["C", 0.1667, 0.1667, 0.2359], ["C", 0.3333, 0.5, 0.2359], ["C", 0.5, 0.8333, 0.2359], ["C", 0.5, 0.3333, 0.2359], ["C", 0.6667, 0.6667, 0.2359], ["C", 0.8333, 0.0, 0.2359], ["C", 0.6667, 0.1667, 0.2359], ["C", 0.8333, 0.5, 0.2359], ["C", 0.0, 0.8333, 0.2359], ["C", 0.0, 0.3333, 0.2359], ["H", 0.1667, 0.6667, 0.2594], ["H", 0.3333, 0.0, 0.2594], ["H", 0.1667, 0.1667, 0.2594], ["H", 0.3333, 0.5, 0.2594], ["H", 0.5, 0.8333, 0.2594], ["H", 0.5, 0.3333, 0.2594], ["H", 0.6667, 0.6667, 0.2594], ["H", 0.8333, 0.0, 0.2594], ["H", 0.6667, 0.1667, 0.2594], ["H", 0.8333, 0.5, 0.2594], ["H", 0.0, 0.8333, 0.2594], ["H", 0.0, 0.3333, 0.2594], ["O", 0.0908, 0.8941, 0.8151], ["O", 0.1786, 0.8387, 0.9638], ["O", 0.6166, 0.4728, 0.9104], ["O", 0.3261, 0.1658, 0.9644], ["Ho", 0.1903, 0.6966, 0.6699], ["Ho", 0.4599, 0.1083, 0.8605], ["O", 0.4615, 0.7972, 0.8192], ["Ho", 0.0872, 0.4016, 0.8071], ["Y", 0.8413, 0.8609, 0.8647], ["O", 0.5911, 0.7827, 0.7008], ["O", 0.8704, 0.665, 0.8542], ["Y", 0.6163, 0.9538, 0.6714], ["O", 0.076, 0.416, 0.8568], ["O", 0.1286, 0.2166, 0.82], ["O", 0.8338, 0.4945, 0.7726], ["O", 0.831, 0.1641, 0.6398], ["O", 0.5109, 0.3099, 0.7657], ["O", 0.0238, 0.6652, 0.9107], ["Y", 0.0973, 0.6484, 0.8662], ["O", 0.6565, 0.3237, 0.6408], ["Y", 0.6445, 0.4266, 0.7279], ["O", 0.5021, 0.5182, 0.9613], ["O", 0.2614, 0.0555, 0.7092], ["Y", 0.8139, 0.332, 0.6706], ["O", 0.6261, 0.0319, 0.8569], ["O", 0.2186, 0.1483, 0.7656], ["O", 0.6859, 0.8452, 0.6397], ["O", 0.3004, 0.8531, 0.759], ["O", 0.3877, 0.2807, 0.8599], ["Y", 0.6598, 0.12, 0.9322], ["O", 0.805, 0.1328, 0.6952], ["Ho", 0.3471, 0.8517, 0.932], ["O", 0.4432, 0.4383, 0.7117], ["O", 0.9957, 0.4943, 0.9633], ["Ho", 0.6125, 0.6798, 0.9237], ["O", 0.0024, 0.5004, 0.6429], ["O", 0.6325, 0.1225, 0.7656], ["O", 0.7634, 0.6471, 0.7138], ["O", 0.1425, 0.3213, 0.964], ["O", 0.8588, 0.409, 0.716], ["Y", 0.9895, 0.1297, 0.6706], ["Y", 0.2529, 0.3479, 0.7409], ["Y", 0.8383, 0.2112, 0.7402], ["O", 0.1471, 0.066, 0.9089], ["O", 0.8468, 0.6744, 0.6401], ["Y", 0.3206, 0.4579, 0.6738], ["O", 0.8297, 0.8294, 0.9127], ["O", 0.8506, 0.0352, 0.7626], ["O", 0.8303, 0.1394, 0.9633], ["O", 0.8447, 0.2342, 0.8114], ["O", 0.1858, 0.8565, 0.6414], ["O", 0.4026, 0.8919, 0.6927], ["Ho", 0.0165, 0.0197, 0.7904], ["O", 0.9037, 0.919, 0.6913], ["O", 0.3144, 0.1771, 0.6393], ["Y", 0.6737, 0.306, 0.7987], ["O", 0.9394, 0.8205, 0.7615], ["Y", 0.8214, 0.4874, 0.9321], ["Ho", 0.1612, 0.2469, 0.868], ["O", 0.7855, 0.863, 0.8164], ["Y", 0.3986, 0.0936, 0.6717], ["Ho", 0.025, 0.8532, 0.9327], ["O", 0.5122, 0.5189, 0.6423], ["Ho", 0.4764, 0.8081, 0.8691], ["Y", 0.1624, 0.4977, 0.9319], ["Ho", 0.4074, 0.7639, 0.729], ["Y", 0.9024, 0.6824, 0.8047], ["O", 0.0888, 0.6247, 0.8128], ["O", 0.6773, 0.3132, 0.8501], ["Ho", 0.7064, 0.689, 0.6705], ["O", 0.5692, 0.217, 0.7046], ["O", 0.0567, 0.3825, 0.758], ["Ho", 0.0248, 0.5623, 0.7433], ["O", 0.8459, 0.3093, 0.9098], ["O", 0.5035, 0.0106, 0.6389], ["O", 0.3243, 0.6681, 0.9623], ["O", 0.5696, 0.7758, 0.7638], ["O", 0.9942, 0.9929, 0.9649], ["O", 0.4571, 0.0951, 0.91], ["O", 0.4311, 0.1054, 0.8113], ["Y", 0.5258, 0.6475, 0.8025], ["O", 0.9335, 0.1017, 0.8795], ["Y", 0.3591, 0.2761, 0.8051], ["Y", 0.8359, 0.2376, 0.8624], ["Y", 0.7541, 0.8284, 0.7357], ["Ho", 0.0095, 0.1437, 0.931], ["Y", 0.632, 0.4869, 0.8618], ["O", 0.3213, 0.4618, 0.7894], ["Y", 0.6782, 0.9922, 0.7996], ["O", 0.6042, 0.4934, 0.8135], ["O", 0.1522, 0.3158, 0.6401], ["O", 0.2507, 0.576, 0.7068], ["Y", 0.3847, 0.2627, 0.9236], ["O", 0.2982, 0.8647, 0.8581], ["O", 0.3356, 0.6528, 0.642], ["Ho", 0.4096, 0.0918, 0.7456], ["O", 0.6016, 0.6894, 0.8714], ["O", 0.075, 0.7053, 0.7071], ["O", 0.8369, 0.6685, 0.9623], ["O", 0.2189, 0.3473, 0.9107], ["Ho", 0.277, 0.8574, 0.8077], ["O", 0.2812, 0.669, 0.8987], ["O", 0.1332, 0.274, 0.7007], ["Y", 0.0536, 0.8813, 0.7178], ["O", 0.6667, 0.3124, 0.9623], ["O", 0.4981, 0.9906, 0.9657], ["O", 0.5618, 0.8753, 0.9168]]}, "definitions": "The barrier for holes is the channel's valence edge less the insulator's, and that for electrons is the insulator's conduction edge less the channel's. By our own rule, the glass's valence edge passes over one filled level for every 20 anions, which in oxides usually puts it 0.2 to 0.7 eV under the highest, and with nitrogen can put it further. Its conduction edge passes over up to as many empty levels that are spread over fewer than ten atoms.", "run_times": ["r²SCAN and HSE06 on the channel's crystal in our DFT code (8 atoms): 8 s on 16 vCPUs (Intel Xeon).", "melt, quench and vibrations of the glass with PET-MAD, 6 runs (100 atoms): 1,568 to 2,231 s each on 4 vCPUs (AMD EPYC).", "r²SCAN relaxation of the glass in our DFT code, 6 runs (100 atoms): 233 to 641 s each on 16 vCPUs (Intel Xeon).", "levels of the glass in our DFT code, once with HSE06 and twice with dielectric-dependent PBE0, 6 runs (100 atoms): 333 to 576 s each on 16 vCPUs (Intel Xeon).", "melt and quench of the insulator on the channel with PET-MAD, 10 runs (275 atoms): 631 to 1,515 s each on 16 vCPUs (AMD EPYC, Intel Xeon).", "r²SCAN relaxation of the stack in our DFT code, 10 runs (371 atoms): 283 to 717 s each on 16 vCPUs (Intel Xeon)."]}